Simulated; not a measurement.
{"property": "XPS core-level shifts at a defect", "host": "zinc-blende GaP", "formula": "GaP", "space_group": "F-43m", "defect": "Mg on a site of Ga next to a vacancy of P", "symbol": "Mg_Ga–v_P(+2)", "charge": 2, "series": ["Core-level shifts of Mg in zinc-blende GaP", "Core-level shifts of the host's atoms around a guest on a site of Ga next to a vacancy of P in zinc-blende GaP"], "method": "Every value is calculated by DFT, and not measured, in the plane-wave PAW program VASP 6.6.1. The cell has 216 sites, on a lattice from r²SCAN in our DFT code, with one mean-value k-point, a cutoff of 410 eV, a finer grid for the density than usual and the PAW files Ga_GW, Mg_GW and P_GW. The Ga that gets a hole has Ga_d_GW instead, whose d shell is in the valence, both with the hole and without, but not in the relaxation or the table of atoms. The start is the lowest state of this charge in an earlier search of many sites, shapes and spins, in r²SCAN and HSE06. Its relaxation is in the meta-GGA r²SCAN, as a closed shell. That state's bonds, charges and core levels are used to choose at most three atoms, within 5.5 Å of the defect. On that structure, r²SCAN, the screened hybrid HSE06 and the GGA PBEsol give each one's binding energy as the difference of two total energies (ΔSCF), without and with a whole core hole. Its electron leaves the cell, the valence electrons relax, and the atoms and the other core electrons are held. The hole has no spin, and there is no spin–orbit coupling. Such an energy holds a constant of the PAW file, so only its shift is given, from a reference in the same supercell. Our own code aligns each cell with the perfect one by its far atoms' core levels, and takes out the potential of a charged defect's images, as Kumagai and Oba's point charges (Phys. Rev. B 89, 195205) in the crystal's calculated static permittivity. Bader charges are from critic2, with the smooth valence density summed in the whole density's basins, so they can differ from all-electron ones. The warm-ups start from neutral atoms' density, which in a charged cell draws a harmless warning from VASP's mixer (BRMIX).", "definitions": "A positive shift is to a higher binding energy. It's that between two peaks of one sample, with one Fermi level, in the limit of few defects. A defect that moves the Fermi level also moves all the peaks together, which isn't counted. A charged defect's own potential is counted, with no screening by free carriers or by a nearby defect of the other sign. The initial-state part is from the Kohn–Sham core level in the ground state, and the screening part is the rest, which is negative where the electrons screen the hole better than at the reference. The final state is the one that an SCF with a closed shell reached, and there are no satellites, widths or intensities. Few atoms lie beside a dilute defect, so a shift doesn't show that its peak could be seen. A small v is a vacancy.", "lab_check": "This method missed its lab check, whose mark was a mean miss of 25%. On 36 shifts of a host's atom with one or two known bonds changed, r²SCAN's mean miss was 0.63 eV, or 56% of the measured shifts' mean size (59% in HSE06 and 52% in PBEsol). Of the 34 that were measured at 0.3 eV or more, it gave 33 the right sign and 1 almost no shift, but it gave the smaller shift of Si–H in silicon the wrong sign. All are lines of O, C, Si, Ge or As, so no metal's line was checked, and none was measured at a lone defect in a bulk crystal. They are of the same bond at a surface, at an interface or in a film, where its strain, screening and charge differ. Our shift was too large in 13 of the 14 where our defect was charged (mostly O–H), and too small in 15 of the 22 where it was neutral. On 6 shifts between two forms of a guest, mostly in heavily doped or implanted samples, r²SCAN's mean miss was 2.55 eV (89%), with every sign right. Most of that miss is from two shifts in SiO₂ between forms of opposite charge, which it made about 2.5 times too large.", "known_error": "In our tests in r²SCAN, a cell about twice as large moved 35 shifts at 16 charged defects by a mean 0.02 eV (1.5% of their mean size) and at most 0.08, and 12 shifts at 6 neutral ones by a mean 0.04 eV (6%) and at most 0.15, at a deep defect in silicon. A cutoff of 600 eV with harder PAW files for the light elements moved 20 shifts by a mean 0.01 eV (0.7%). Like atoms' core levels in the perfect cells differ by up to 0.04 eV, and mostly by under 0.01, so a shift of under 0.1 eV means little. Searching 61 defects again, with three times the random moves, found a lower state at 7 of their 183 stable charges (4%).", "notes": ["With one k-point, atoms that should be alike beside a deep defect in silicon can differ in their places and shifts, and the most shifted of them is the one given. This host has shown the same error.", "In our test on one pair of gas molecules, the frozen core of this PAW file for Mg made the Mg 2p shift 13% larger than all-electron ΔSCF's in PySCF.", "In our tests on a few gas molecules, the frozen core of this PAW file for P made P 2p shifts about 8% larger than all-electron ΔSCF's in PySCF."], "lines": [{"line": "Mg 2p", "atom": "Mg1", "which": "the defect's own Mg", "neighbours_in_r²SCAN": "3 P at 2.41 Å", "Bader_charge_in_r²SCAN_e": 1.52, "against": "the line of Mg_Ga(-1) in the same crystal", "shift_eV": {"r²SCAN": 1.66, "HSE06": 1.71, "PBEsol": 1.6}, "agreement_between_methods": "The three methods agree on the sign. They span 0.11 eV, or 7% of their mean size.", "parts_in_r²SCAN_eV": {"initial_state": 1.61, "screening": 0.05}, "alignment_and_images_included_in_r²SCAN_eV": 0.58, "reference_sites_in_r²SCAN": [{"neighbours": "4 P at 2.46 Å", "Bader_charge_e": 1.55}]}, {"line": "P 2p", "atom": "P3", "which": "the P whose bonds the defect changes most, or one of several such, which is on or near a site of its own, 2.4 Å from the nearest part of the defect", "neighbours_in_r²SCAN": "3 Ga at 2.32 to 2.36 Å and 1 Mg at 2.41 Å", "Bader_charge_in_r²SCAN_e": -1.1, "against": "the line of P in the perfect crystal", "shift_eV": {"r²SCAN": 0.01, "HSE06": 0.01, "PBEsol": 0.02}, "agreement_between_methods": "The three methods agree that it's within 0.1 eV of zero. They span 0.01 eV.", "parts_in_r²SCAN_eV": {"initial_state": -0.08, "screening": 0.09}, "alignment_and_images_included_in_r²SCAN_eV": 0.35, "reference_sites_in_r²SCAN": [{"neighbours": "4 Ga at 2.36 Å", "Bader_charge_e": -0.8}]}, {"line": "Ga 2p", "atom": "Ga6", "which": "the Ga whose bonds the defect changes most, or one of several such, which is on or near a site of its own, 2.9 Å from the nearest part of the defect", "neighbours_in_r²SCAN": "3 P at 2.29 to 2.30 Å", "Bader_charge_in_r²SCAN_e": 0.73, "against": "the line of Ga in the perfect crystal", "note": "With the hole the far atoms feel only part of the charge that they do of a hole in the perfect crystal (73% in PBEsol). So some charge may have fallen towards that hole, or another final state may lie close by, and this shift is less sure.", "shift_eV": {"r²SCAN": 1.13, "HSE06": 1.26, "PBEsol": 1.03}, "agreement_between_methods": "The three methods agree on the sign. They span 0.23 eV, or 20% of their mean size.", "parts_in_r²SCAN_eV": {"initial_state": 1.25, "screening": -0.12}, "alignment_and_images_included_in_r²SCAN_eV": 0.35, "reference_sites_in_r²SCAN": [{"neighbours": "4 P at 2.36 Å", "Bader_charge_e": 0.8}]}], "structure_in_r²SCAN": {"shape": "One Mg lies 0.30 Å from a 4-fold site of Ga, with 3 P at 2.41 Å. A 4-fold site of P is empty, 2.66 Å from the Mg.", "largest_force_eV_per_Å": 0.03, "triplet_above_the_closed_shell_at_this_structure_and_k_point_eV": 0.99, "nearest_and_most_shifted_atoms": {"columns": "atom, x, y and z (Å from the defect's middle), Bader charge (e), and initial-state shift (eV; Ga 2p, Mg 2p and P 2p) from its own site in the perfect crystal, or for one of the defect's own atoms from its reference. The initial-state shifts of Ga are rough here, with the d shell frozen, which has moved them by up to 0.6 eV, or more than their size", "rows": ["Mg1 0.769 -0.769 0.769 +1.52 +1.61", "P2 -0.879 -2.010 2.010 -1.10 -0.08", "P3 2.010 0.880 2.010 -1.10 -0.08", "P4 2.010 -2.009 -0.880 -1.10 -0.07", "Ga5 -2.428 2.428 0.918 +0.73 +1.31", "Ga6 -2.428 -0.918 -2.428 +0.73 +1.31", "Ga7 0.918 2.428 -2.428 +0.73 +1.31", "Ga8 3.331 -0.564 3.330 +0.80 +0.31", "Ga9 3.330 -3.330 0.563 +0.80 +0.31", "Ga10 0.564 -3.331 3.330 +0.80 +0.31", "P11 -3.512 3.512 -0.794 -0.79 +0.78", "P12 -0.794 3.512 -3.512 -0.79 +0.78", "P13 -3.512 0.794 -3.512 -0.79 +0.78", "P14 -3.523 0.728 1.997 -0.79 +0.74", "P15 -3.524 -1.997 -0.728 -0.79 +0.74", "P16 1.997 3.524 -0.728 -0.79 +0.74", "P17 -0.727 -1.997 -3.524 -0.79 +0.74"]}, "references": {"Mg_Ga(-1)": "One Mg lies on a 4-fold site of Ga, with 4 P at 2.46 Å."}, "primitive_cell_Å": ["2.7260 -2.7260 0.0000", "-2.7260 0.0000 -2.7260", "2.7260 2.7260 0.0000"], "supercell_matrix": [[-3, -6, -3], [-3, 0, 3], [-3, 0, -3]], "nearest_image_Å": 16.4}, "run_times": ["r²SCAN relaxation in VASP, with core levels and a triplet's single point, 2 runs (215 to 216 atoms): 1,134 to 1,434 s each on 16 vCPUs (AMD EPYC).", "r²SCAN relaxation of the perfect cell in VASP, with core levels (216 atoms): 505 s on 16 vCPUs (AMD EPYC).", "r²SCAN single point in VASP, and its Bader charges in critic2, 3 runs (215 to 216 atoms): 776 to 823 s each on 16 vCPUs (AMD EPYC, Intel Xeon).", "r²SCAN single points without a core hole and with each, in VASP, from a semilocal warm-up, 5 runs (215 to 216 atoms): 912 to 1,864 s each on 16 vCPUs (AMD EPYC, Intel Xeon).", "HSE06 single point without a core hole, in VASP, from a semilocal warm-up, 5 runs (215 to 216 atoms): 1,420 to 2,144 s each on 16 vCPUs (AMD EPYC, Intel Xeon).", "HSE06 single point with a core hole, in VASP, from a semilocal warm-up, 6 runs (215 to 216 atoms): 1,768 to 2,580 s each on 16 vCPUs (AMD EPYC, Intel Xeon).", "PBEsol single points without a core hole and with each, in VASP, from a semilocal warm-up, 5 runs (215 to 216 atoms): 366 to 641 s each on 16 vCPUs (AMD EPYC, Intel Xeon).", "PBEsol single point without a core hole, in VASP, from a semilocal warm-up (216 atoms): 176 s on 16 vCPUs (Intel Xeon)."]}